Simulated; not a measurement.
{"formula": "(NH4)2NaFeF6", "space_group": "Fm-3m", "property": "electronic permittivity and Born charges", "method": {"name": "HSE06 perturbation theory, with the ions held, on the structure from r²SCAN+U (U = 2.5 eV on Fe), in its magnetic order and averaged over that order's domains", "program": "dft", "known_error": "In our tests of HSE06 on 15 magnetic insulators, beside four in which it gave no value or didn't finish, the electronic permittivity was typically 6% from the measured one, and no crystal's mean error was much over 10%, except in two compounds of Eu, whose values were 20 and 51% too high, but no tested crystal was molecular or hydrogen-bonded."}, "notes": ["The indices and the reflectance, at normal incidence, hold well below the gap and above the vibrations, and the polarisability is by Clausius and Mossotti's relation.", "Tensors have x along a and y in the plane of a and b, and a Born tensor is that of the atom at its site's listed position, with a row for each direction of the field.", "The remaining notes are on the crystal's structure and ground state.", "In our tests on five chlorides and bromides, the gap in r²SCAN with a U was up to 1.5 eV too narrow. We have tested no fluoride, whose gap may be several eV too narrow.", "r²SCAN+U can choose the wrong magnetic order, or give one to a crystal that really has none."], "caution": "Some of these results are doubtful; see the notes after them.", "structure": {"cell": {"a": 8.525}, "sites": [["Na", "4a", 0, 0, 0], ["Fe", "4b", 0.5, 0.5, 0.5], ["N", "8c", 0.25, 0.25, 0.25], ["H", "32f", 0.3191, 0.3191, 0.3191], ["F", "24e", 0.2727, 0, 0]], "relaxed_in": "r²SCAN+U (U = 2.5 eV on Fe)", "starting_structure": "a calculated one from the Materials Project"}, "values": {"electronic_permittivity": 2.13, "refractive_index": 1.46, "principal_refractive_indices": [1.459, 1.459, 1.459], "birefringence": 0.0, "reflectance_below_the_gap": 0.035, "electronic_polarisability_Å3_per_formula_unit": 10.1, "electronic_permittivity_tensor": [[2.13, 0, 0], [0, 2.13, 0], [0, 0, 2.13]], "born_charges_e": [{"site": "Na", "mean": 1.2}, {"site": "Fe", "mean": 3.1}, {"site": "N", "mean": -0.48}, {"site": "H", "mean": 0.43, "tensor": [[0.43, 0.13, 0.13], [0.13, 0.43, 0.13], [0.13, 0.13, 0.43]]}, {"site": "F", "mean": -1.13, "tensor": [[-1.54, 0, 0], [0, -0.93, 0], [0, 0, -0.93]]}]}, "ground_state": {"method": "r²SCAN+U", "program": "dft", "energy_above_hull_meV_per_atom": 5, "magnetic_order": "antiferromagnetic"}, "notes_on_the_results": {"notes": ["The structure's stability wasn't tested in HSE06. In r²SCAN+U a vibration at Γ is imaginary, at 329i cm⁻¹."]}, "run_times": {"this_property": ["HSE06 single point (36 atoms, 8 k-points, spin-polarised): 16 s on 16 vCPUs (AMD EPYC).", "HSE06 DFPT permittivity and Born charges with their ground state (36 atoms, 8 k-points, further k-points of its own for the field's response, spin-polarised): 3.8 min on 16 vCPUs (AMD EPYC).", "Together these used 65 vCPU-minutes."]}}